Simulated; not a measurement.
{"formula": "Fe6RhIr", "space_group": "P4/mmm", "property": "magnetic ground state among collinear orders", "method": {"name": "r²SCAN", "program": "dft", "known_error": "On metals of V to Ni other than oxides and halides in our tests, it told rightly whether a magnet has a net moment or is an antiferromagnet in 82 of 96, made strong magnets' net moments 14% too large on average, and gave moments to 13 of 22 that have no magnetic order. Its competing phases and elements may have used any of our builds. Put on one zero, their energies agreed within 0.13 meV per atom in nine of ten, but about one magnetic run in fifty ended in another state."}, "notes": ["The moments are spins alone, and a site's is that within a sphere whose radius is about 0.4 of its atom's shortest bond.", "A label such as Fe1 counts that element's sites, in the structure's order.", "The values with spin–orbit coupling rest on a further run, with no atom moved and the spins started along c. All the others leave it out.", "Moments that are too large can reverse the polarisation's sign, as they do in iron.", "r²SCAN puts the magnetic metals Cr, Fe and Co too low in energy beside many of their compounds, so one that has been made can seem unstable, most of all where that element is among its competing phases.", "In our tests r²SCAN made most magnetic metals' net moments too large, a few by over half. A weak moment can be several times too large, and even a large one may not be real.", "The magnetic orders were compared without spin–orbit coupling, which is strong on Rh and Ir, and can change which is lowest."], "caution": "Some of these results are doubtful; see the notes after them.", "structure": {"cell": {"a": 4.154, "c": 5.867}, "sites": [["Fe", "1a", 0, 0, 0], ["Fe", "1d", 0.5, 0.5, 0.5], ["Fe", "4i", 0, 0.5, 0.2507], ["Rh", "1b", 0, 0, 0.5], ["Ir", "1c", 0.5, 0.5, 0]], "relaxed_in": "r²SCAN", "starting_structure": "a calculated one from the Open Quantum Materials Database"}, "values": {"magnetic_order": "ferromagnetic", "kind_of_order_is_decided_in_this_method": true, "net_moment_μB_per_formula_unit": 19.16, "magnetisation_T": 2.21, "site_moments_μB": {"Fe1": 2.87, "Fe2": 2.83, "Fe3": 3.1, "Rh": 1.04, "Ir": 0.86}, "spin_polarisation_at_fermi_level_percent": -26, "with_spin_orbit": {"sizes_of_spin_moments_μB": {"Fe": {"from": 2.82, "to": 3.09}, "Rh": 1.04, "Ir": 0.82}, "net_spin_moment_μB_per_formula_unit": 19.07}, "without_it_on_the_same_k_points": {"sizes_of_spin_moments_μB": {"Fe": {"from": 2.83, "to": 3.1}, "Rh": 1.04, "Ir": 0.85}, "net_spin_moment_μB_per_formula_unit": 19.12}, "list_of_orders": [{"order": "parallel spins", "energy_meV_per_magnetic_atom": 0}, {"order": "spins opposed in half of the Fe2–Fe3 pairs at 2.54 Å, none of the Fe1–Fe3 pairs at 2.55 Å and 1/6 of the Fe3–Fe3 pairs at 2.94 Å", "energy_meV_per_magnetic_atom": 181}, {"order": "spins opposed in 1/4 of the Fe2–Fe3 pairs at 2.54 Å, 1/4 of the Fe1–Fe3 pairs at 2.55 Å and 1/3 of the Fe3–Fe3 pairs at 2.94 Å", "energy_meV_per_magnetic_atom": 210}, {"order": "spins opposed in all of the Fe2–Fe3 pairs at 2.54 Å, none of the Fe1–Fe3 pairs at 2.55 Å and none of the Fe3–Fe3 pairs at 2.94 Å", "energy_meV_per_magnetic_atom": 267}]}, "ground_state": {"method": "r²SCAN", "program": "dft", "energy_above_hull_meV_per_atom": 13}, "notes_on_the_results": {"notes": ["By their coarse meshes of k-points, the list's energies can be several meV off.", "The polarisation is averaged over about 0.1 eV, and is negative since it favours the minority spin.", "This is the lowest state found from 17 collinear starts. The list's distances and energies, per Fe, are from rougher runs with fewer k-points, on the structure relaxed from parallel spins. With the two compared states relaxed and with the full k-points, the best other state of short period (spins opposed in 1/4 of the Fe2–Fe3 pairs at 2.54 Å, 1/4 of Fe1–Fe3 at 2.55 Å and half of Fe3–Fe3 at 2.94 Å) lies 206 meV per Fe higher. An order that turns over less often, as with two layers up and two down, or unevenly, as with one spin in four, lies closer to parallel spins, at +181 meV per Fe in the rougher runs, but isn't counted as the best other state. The list leaves out further states, from +218 up."]}}